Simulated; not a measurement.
{"formula": "Tl2Cr3S6", "space_group": "C2/m", "property": "plasma frequency and Fermi velocity", "method": {"name": "r²SCAN", "program": "The DFT code and BoltzTraP2 26.3.1", "known_error": "In our tests on 28 metals, its plasma frequencies missed the measured ones by 13% in the median and were mostly too high, most of all in the magnets Fe and FeSn, at 1.7 and 2.6 times the measured."}, "notes": ["BoltzTraP2 interpolated the bands from 270 irreducible k-points. The sums over the Fermi surface are at 300 K, without spin–orbit coupling. The plasma frequency is Drude's, unscreened. All electrons are taken to have one mean free path λ, which isn't calculated. Correlations that make electrons heavier are left out.", "These are the figures of the magnetic order that is given, and can change much with that order.", "The remaining notes are on the crystal's structure and ground state.", "Without a U, r²SCAN can turn an insulating sulfide or selenide with moments into a metal, as r²SCAN did GaV₄S₈ in our tests, though most such metals had no gap in HSE06 either.", "r²SCAN can give a metal moments that are too large, or that the real one lacks, and can choose the wrong order."], "structure": {"cell": {"a": 6.131, "b": 10.646, "c": 7.482, "beta": 106.28}, "sites": [["Tl", "4g", 0, 0.1651, 0], ["Cr", "2c", 0, 0, 0.5], ["Cr", "4h", 0, 0.3299, 0.5], ["S", "4i", 0.2731, 0, 0.3237], ["S", "8j", 0.2277, 0.1667, 0.6787]], "relaxed_in": "r²SCAN", "starting_structure": "a calculated one from the Alexandria database"}, "values": {"plasma_frequency_eV": 1.59, "rms_fermi_velocity_1e5_m_per_s": 3.97, "resistivity_times_mean_free_path_1e-16_ohm_m2": 80.9, "lowest_plasma_frequency_eV": 1.44, "highest_plasma_frequency_eV": 1.84, "resistivity_times_mean_free_path_along_best_axis_1e-16_ohm_m2": 65.0, "resistivity_times_mean_free_path_along_worst_axis_1e-16_ohm_m2": 99.3, "spin_polarisation_of_current_percent": 6}, "ground_state": {"method": "r²SCAN", "program": "dft", "energy_above_hull_meV_per_atom": 14, "magnetic_order": "ferromagnetic"}, "notes_on_the_results": {"notes": ["The plasma frequency is 1.84 eV at 3° from c, 1.48 along b and 1.44 at 3° from the normal to the bc plane, with a root mean square of 1.59.", "The resistivity times λ is 65.0 × 10⁻¹⁶ Ω m² at 17° from c, 86.0 along b and 99.3 at 17° from the normal to the bc plane, with a harmonic mean of 80.9.", "The mean plasma frequency is 1.16 eV for the majority spin and 1.10 eV for the minority spin, which add in squares. In these sums the two spins have 0.09 and 0.04 states per eV and atom, with root-mean-square velocities of 3.46 and 4.94 × 10⁵ m/s. With one relaxation time, the current's spin polarisation is 6%, in favour of the majority spin."]}, "run_times": {"this_property": ["r²SCAN single point with band energies, 3 runs (11 atoms, 8×8×8 k-mesh, spin-polarised): from 25 s (bands at 114 k-points) to 45 s (bands at 270 k-points) on 16 vCPUs (Intel Xeon), summing to 1.8 min.", "BoltzTraP2, band interpolation and Boltzmann transport, 2 runs (11 atoms, 7 bands): 4 s (114 irreducible k-points) and 4 s (270 irreducible k-points) on 4 vCPUs (Intel Xeon).", "Together these used 29 vCPU-minutes."]}}